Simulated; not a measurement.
{"property": "XPS core-level shifts at a defect", "host": "monoclinic ZrO₂", "formula": "ZrO2", "space_group": "P2_1/c", "defect": "Al on a site of Zr next to C on a site of O", "symbol": "Al_Zr–C_O(+3)", "charge": 3, "series": ["Core-level shifts of Al in monoclinic ZrO₂", "Core-level shifts of C in monoclinic ZrO₂", "Core-level shifts of the host's atoms around a guest on a site of Zr next to C on a site of O in monoclinic ZrO₂"], "method": "Every value is calculated by DFT, and not measured, in the plane-wave PAW program VASP 6.6.1. The cell has 144 sites, on a lattice from r²SCAN in our DFT code, with one mean-value k-point, a cutoff of 410 eV and the PAW files Al_GW, C, O and Zr_sv. The start is the lowest state of this charge in an earlier search of many sites, shapes and spins, in r²SCAN and HSE06. Its relaxation is in the meta-GGA r²SCAN, as a closed shell. That state's bonds, charges and core levels are used to choose at most three atoms, within 5.5 Å of the defect. On that structure, r²SCAN, the screened hybrid HSE06 and the GGA PBEsol give each one's binding energy as the difference of two total energies (ΔSCF), without and with a whole core hole. Its electron leaves the cell, the valence electrons relax, and the atoms and the other core electrons are held. The hole has no spin, and there is no spin–orbit coupling. Such an energy holds a constant of the PAW file, so only its shift is given, from a reference in the same supercell. Our own code aligns each cell with the perfect one by its far atoms' core levels, and takes out the potential of a charged defect's images, as Kumagai and Oba's point charges (Phys. Rev. B 89, 195205) in the crystal's calculated static permittivity. Bader charges are from critic2, with the smooth valence density summed in the whole density's basins, so they can differ from all-electron ones. The warm-ups start from neutral atoms' density, which in a charged cell draws a harmless warning from VASP's mixer (BRMIX).", "definitions": "A positive shift is to a higher binding energy. It's that between two peaks of one sample, with one Fermi level, in the limit of few defects. A defect that moves the Fermi level also moves all the peaks together, which isn't counted. A charged defect's own potential is counted, with no screening by free carriers or by a nearby defect of the other sign. The initial-state part is from the Kohn–Sham core level in the ground state, and the screening part is the rest, which is negative where the electrons screen the hole better than at the reference. The final state is the one that an SCF with a closed shell reached, and there are no satellites, widths or intensities. Few atoms lie beside a dilute defect, so a shift doesn't show that its peak could be seen. A small v is a vacancy.", "lab_check": "This method missed its lab check, whose mark was a mean miss of 25%. On 36 shifts of a host's atom with one or two known bonds changed, r²SCAN's mean miss was 0.63 eV, or 56% of the measured shifts' mean size (59% in HSE06 and 52% in PBEsol). Of the 34 that were measured at 0.3 eV or more, it gave 33 the right sign and 1 almost no shift, but it gave the smaller shift of Si–H in silicon the wrong sign. All are lines of O, C, Si, Ge or As, so no metal's line was checked, and none was measured at a lone defect in a bulk crystal. They are of the same bond at a surface, at an interface or in a film, where its strain, screening and charge differ. Our shift was too large in 13 of the 14 where our defect was charged (mostly O–H), and too small in 15 of the 22 where it was neutral. On 6 shifts between two forms of a guest, mostly in heavily doped or implanted samples, r²SCAN's mean miss was 2.55 eV (89%), with every sign right. Most of that miss is from two shifts in SiO₂ between forms of opposite charge, which it made about 2.5 times too large.", "known_error": "In our tests in r²SCAN, a cell about twice as large moved 35 shifts at 16 charged defects by a mean 0.02 eV (1.5% of their mean size) and at most 0.08, and 12 shifts at 6 neutral ones by a mean 0.04 eV (6%) and at most 0.15, at a deep defect in silicon. A cutoff of 600 eV with harder PAW files for the light elements moved 20 shifts by a mean 0.01 eV (0.7%). Like atoms' core levels in the perfect cells differ by up to 0.04 eV, and mostly by under 0.01, so a shift of under 0.1 eV means little. Searching 61 defects again, with three times the random moves, found a lower state at 7 of their 183 stable charges (4%).", "notes": ["In our tests on a few gas molecules, the frozen core of this PAW file for Al put two Al 2p shifts a mean 0.15 eV (12%) off all-electron ΔSCF's in PySCF."], "lines": [{"line": "Al 2p", "atom": "Al1", "which": "the defect's own Al", "neighbours_in_r²SCAN": "4 O at 1.81 to 1.91 Å and 1 C at 1.94 Å", "Bader_charge_in_r²SCAN_e": 2.46, "against": "the line of Al_Zr(-1) in the same crystal", "shift_eV": {"r²SCAN": -0.11, "HSE06": -0.06, "PBEsol": -0.11}, "agreement_between_methods": "The three methods don't settle the sign, as at least one is within 0.1 eV of zero. They span 0.05 eV.", "parts_in_r²SCAN_eV": {"initial_state": -0.06, "screening": -0.05}, "alignment_and_images_included_in_r²SCAN_eV": 0.65, "reference_sites_in_r²SCAN": [{"neighbours": "6 O at 1.86 to 2.14 Å", "Bader_charge_e": 2.52}]}, {"line": "C 1s", "atom": "C2", "which": "the defect's own C", "neighbours_in_r²SCAN": "2 O at 1.27 to 1.32 Å and 1 Al at 1.94 Å", "Bader_charge_in_r²SCAN_e": 1.05, "against": "the line of C_i(+4) in the same crystal", "note": "With the hole the lowest empty level lies only 0.03 eV in r²SCAN and 0.02 eV in PBEsol above the highest filled one, at this k-point, and the far atoms feel only part of the charge that they do of a hole in the perfect crystal (71% in PBEsol). So some charge may have fallen towards that hole, or another final state may lie close by, and this shift is less sure. With the hole in the reference the lowest empty level lies only 0.03 eV in r²SCAN and 0.03 eV in PBEsol above the highest filled one, at this k-point. So some charge may have fallen towards that hole, or another final state may lie close by, and this shift is less sure.", "shift_eV": {"r²SCAN": -3.46, "HSE06": -3.51, "PBEsol": -3.23}, "agreement_between_methods": "The three methods agree on the sign. They span 0.28 eV, or 8% of their mean size.", "parts_in_r²SCAN_eV": {"initial_state": -3.31, "screening": -0.15}, "alignment_and_images_included_in_r²SCAN_eV": -0.31, "reference_sites_in_r²SCAN": [{"neighbours": "3 O at 1.28 to 1.29 Å and 3 Zr at 2.48 to 2.87 Å", "Bader_charge_e": 2.27}]}, {"line": "O 1s", "atom": "O3", "which": "the O whose bonds the defect changes most, or one of several such, which is on or near a site of its own, 1.3 Å from the nearest part of the defect", "neighbours_in_r²SCAN": "1 C at 1.27 Å and 2 Zr at 2.18 to 2.37 Å", "Bader_charge_in_r²SCAN_e": -1.28, "against": "the line of O on the same kind of site in the perfect crystal", "shift_eV": {"r²SCAN": 3.39, "HSE06": 3.48, "PBEsol": 3.24}, "shift_from_the_mean_line_of_all_its_sites_eV": {"r²SCAN": 3.16, "HSE06": 3.23, "PBEsol": 3.01}, "agreement_between_methods": "The three methods agree on the sign. They span 0.24 eV, or 7% of their mean size.", "parts_in_r²SCAN_eV": {"initial_state": 2.73, "screening": 0.66}, "alignment_and_images_included_in_r²SCAN_eV": 0.39, "reference_sites_in_r²SCAN": [{"share": 0.5, "neighbours": "4 Zr at 2.15 to 2.27 Å", "Bader_charge_e": -1.36, "shift_from_the_mean_eV": 0.22}, {"is_this_atom's": true, "share": 0.5, "neighbours": "3 Zr at 2.05 to 2.16 Å", "Bader_charge_e": -1.3, "shift_from_the_mean_eV": -0.22}]}], "structure_in_r²SCAN": {"shape": "One Al lies 0.95 Å from a 7-fold site of Zr, with 4 O at 1.81 to 1.91 Å and 1 C at 1.94 Å. One C lies between the sites, with 2 O at 1.27 to 1.32 Å and 1 Al at 1.94 Å. A 3-fold site of O is empty, 2.83 Å from the Al and 2.03 Å from the C. Those two atoms are 1.94 Å apart. The empty site of O is of kind 2 of 2, which has 3 Zr at 2.05 to 2.16 Å in the perfect crystal.", "largest_force_eV_per_Å": 0.03, "triplet_above_the_closed_shell_at_this_structure_and_k_point_eV": 2.78, "nearest_and_most_shifted_atoms": {"columns": "atom, x, y and z (Å from the defect's middle), Bader charge (e), and initial-state shift (eV; Al 2p, C 1s, O 1s and Zr 3d) from its own site in the perfect crystal, or for one of the defect's own atoms from its reference", "rows": ["Al1 1.442 -0.004 0.276 +2.46 -0.06", "C2 -0.236 -0.892 -0.136 +1.05 -3.31", "O3 -0.815 -1.608 0.741 -1.28 +2.73", "O4 -0.539 -1.106 -1.399 -1.31 +2.48", "O5 1.328 1.289 1.533 -1.45 +0.38", "O6 2.151 -1.299 -0.874 -1.44 +0.49", "O7 1.651 1.321 -1.039 -1.44 +0.41", "O8 1.717 -1.211 1.728 -1.45 +0.46", "O9 -3.239 1.347 -0.955 -1.37 +1.08", "Zr10 -2.499 2.581 0.678 +2.64 +0.63", "Zr11 -2.099 0.193 -2.210 +2.63 +0.81", "O12 -1.548 1.588 2.273 -1.30 +0.61", "O13 3.852 0.810 -0.064 -1.34 +0.52", "O14 -0.750 1.609 -2.675 -1.31 +0.73", "O15 -0.649 3.413 0.774 -1.30 +0.59", "Zr16 2.840 2.513 0.586 +2.66 +0.35", "Zr17 1.022 -2.430 -2.513 +2.68 +0.83", "Zr18 0.125 -2.364 2.786 +2.68 +0.72", "O19 -3.489 3.967 1.806 -1.33 +0.80"]}, "references": {"Al_Zr(-1)": "One Al lies on a 7-fold site of Zr, with 6 O at 1.86 to 2.14 Å.", "C_i(+4)": "One C lies between the sites, with 3 O at 1.28 to 1.29 Å and 3 Zr at 2.48 to 2.87 Å."}, "primitive_cell_Å": ["5.1534 0.0000 -0.0098", "0.0000 5.2249 0.0000", "-0.8617 0.0000 5.2606"], "supercell_matrix": [[-1, -2, -1], [1, -2, 1], [-2, 1, 1]], "nearest_image_Å": 12.5}, "run_times": ["r²SCAN relaxation in VASP, with core levels and a triplet's single point, 3 runs (144 to 145 atoms): 816 to 1,039 s each on 16 vCPUs (AMD EPYC).", "r²SCAN relaxation of the perfect cell in VASP, with core levels and Bader charges (144 atoms): 405 s on 16 vCPUs (AMD EPYC).", "r²SCAN single point in VASP, and its Bader charges in critic2, 4 runs (144 to 145 atoms): 170 to 344 s each on 16 vCPUs (AMD EPYC, Intel Xeon).", "r²SCAN single points without a core hole and with each, in VASP, from a semilocal warm-up, 4 runs (144 to 145 atoms): 380 to 1,558 s each on 16 vCPUs (AMD EPYC, Intel Xeon).", "HSE06 single point without a core hole, in VASP, from a semilocal warm-up, 4 runs (144 to 145 atoms): 1,210 to 1,571 s each on 16 vCPUs (AMD EPYC, Intel Xeon).", "HSE06 single point with a core hole, in VASP, from a semilocal warm-up, 7 runs (144 to 145 atoms): 967 to 1,860 s each on 16 vCPUs (AMD EPYC, Intel Xeon).", "PBEsol single points without a core hole and with each, in VASP, from a semilocal warm-up, 4 runs (144 to 145 atoms): 235 to 968 s each on 16 vCPUs (AMD EPYC).", "PBEsol single point without a core hole, in VASP, from a semilocal warm-up (144 atoms): 140 s on 16 vCPUs (AMD EPYC)."]}